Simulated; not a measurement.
{"material": "amorphous Sb₄₄Se₅₆", "family": "infrared chalcogenide glasses", "design": {"base": "Se", "second": "Sb", "second_percent": 44, "third": null, "third_percent": 0, "fourth": null, "fourth_percent": 0}, "nominal_atomic_percent": {"Sb": 44.0, "Se": 56.0}, "method": "A learned potential (a NEP) cooled 6 melts of about 100 atoms (starting temperature 1200 K) at 0.7 K/ps, under 0.3 GPa, and another, PET-MAD, annealed them. r²SCAN+rVV10 then relaxed each glass's atoms and volume at 0 K. The melts were cooled under a load, which was chosen to bring six trial glasses near their measured densities. So fast a quench leaves more disorder than a real glass has, and the composition may really crystallise or unmix. VASP then calculated the cells in r²SCAN+rVV10 at one k-point, without spin. A cell counts as relaxed if no force is over 0.15 eV/Å. A learned potential proposes how the ions follow a strain or a field, and directions in which it slides are pinned. That can leave one cell's modulus a fifth too high. The moduli are Voigt's averages, an upper bound. Neighbours are counted within 0.4 Å of the sum of their covalent radii but not across four-membered rings, and their means are over the atoms. The mean bond length averages each kind of bond's median. The formation energy is from the elements' crystals and molecules, whose runs had their own cutoff and k-meshes, with no correction. The electrons' responses are plain r²SCAN's. The spectrum is of independent electrons on a finer mesh, with the empty bands raised by HSE06's shift. Tauc's line is fitted where α is 100,000 to 400,000 per cm. The index is at 1550 nm, from that spectrum alone. The index leaves out the defects' absorption, below the Tauc gap or under 0.25 eV in r²SCAN. A nearly gapless cell's index can be a fifth from the others'.", "check_against_measurements": {"summary": "Against measurements on chalcogenide films and glasses, this method's mean error, and its root-mean-square error in a change, were: density 3% low and 4% (32 cases, and 1 with no value); Young's modulus 14% low and 20% (32 cases); index 7% high and 11% (18 cases); dielectric constant κ 4% high and 24% (8 cases, and 2 with no value); Tauc gap 22% low and 29% (27 cases). Over amorphous materials of all sorts, they were 1% high and 2% for 50 bond lengths, and 1% high and 13% for 53 coordination numbers. Between like materials the Tauc gap did no better than predicting no change. There were too few cases to judge dielectric constant κ. No formation energy or thermal conductivity was compared.", "properties": {"density": {"bar": "met", "least_change_taken_as_resolved": "10%"}, "Young's modulus": {"bar": "missed, with an error in a change of 20%, against a bar of 13% and 44% for predicting no change", "least_change_taken_as_resolved": "22%"}, "refractive index": {"bar": "missed, with an error in a change of 11%, against a bar of 3.5% and 22% for predicting no change", "least_change_taken_as_resolved": "13%"}, "mean bond length": {"bar": "missed, with an error in a change of 2.7% among films, against a bar of 2% and 22% for predicting no change", "least_change_taken_as_resolved": "4%"}, "mean coordination number": {"bar": "missed, with an error in a change of 13% (15% among films), against a bar of 10% and 69% for predicting no change", "least_change_taken_as_resolved": "17%"}}, "failed": {"Tauc gap, between like materials": "an error in a change of 29%, against a bar of 9% and 24% for predicting no change"}}, "remarks": ["Tauc's line is fitted to the cells' mean r²SCAN spectrum of independent electrons, raised by that much, where α is 100,000 to 400,000 cm⁻¹."], "density_g_per_cm3": {"mean": 5.27, "standard_error": 0.009, "cells": 6}, "youngs_modulus_gpa": {"mean": 20.628, "standard_error": 0.565, "cells": 6}, "refractive_index": {"mean": 3.489, "standard_error": 0.022, "cells": 4}, "static_dielectric_constant": {"mean": 27.074, "standard_error": 1.797, "cells": 3}, "tauc_gap_ev": {"mean": 1.166, "standard_error": 0.055, "cells": 4}, "mean_coordination": {"mean": 2.567, "standard_error": 0.013, "cells": 6}, "mean_bond_length_angstrom": {"mean": 2.664, "standard_error": 0.002, "cells": 6}, "formation_energy_ev_per_atom": {"mean": -0.166, "standard_error": 0.001, "cells": 6}, "reuss_lower_bound_on_youngs_modulus_gpa": 18.576, "neighbours": {"Sb": {"Sb": {"number": 0.47, "median_distance_angstrom": 2.931}, "Se": {"number": 2.682, "median_distance_angstrom": 2.64}}, "Se": {"Sb": {"number": 2.107, "median_distance_angstrom": 2.64}}}, "spectrum": {"note": "Near and below the gap it includes the defect states that so fast a quench leaves.", "photon_energy_ev": [0.2, 0.7, 1.2, 1.7, 2.2, 2.7, 3.2, 3.7, 4.2], "epsilon_2": [0.0, 4.548, 1.122, 4.179, 8.348, 12.507, 14.722, 14.739, 13.581]}, "notes_on_the_results": {"remarks": ["Cell 4 gave no response to a field. Its ε∞ was very uneven or far too large, as a level in the gap can make it, and is left out.", "HSE06's highest filled and lowest empty levels at Γ, which may be a defect's, lie 1.33, 1.12, 1.33, 0.86 eV apart in the cells. It puts the six levels on each side of the gap 0.35 eV further apart, on average, than r²SCAN does.", "The cells' own indices are 3.491, 3.467, 3.450, 3.548, and those cells' mean density is 5.269 g/cm³."]}, "run_times": ["melt and quench on a learned NEP in LAMMPS, and an anneal on PET-MAD-S 1.6, 6 runs (100 atoms): 1,279 to 1,336 s each on 4 vCPUs (Intel Xeon).", "r²SCAN+rVV10 relaxation in VASP, 6 runs (100 atoms): 529 to 1,456 s each on 16 vCPUs (AMD EPYC, Intel Xeon).", "r²SCAN response to a field in VASP, 4 runs (100 atoms): 1,819 to 2,669 s each on 16 vCPUs (AMD EPYC, Intel Xeon).", "r²SCAN+rVV10 force constants in VASP, 4 runs (100 atoms): 430 to 772 s each on 16 vCPUs (AMD EPYC, Intel Xeon).", "r²SCAN+rVV10 elastic constants in VASP, 6 runs (100 atoms): 702 to 1,080 s each on 16 vCPUs (AMD EPYC, Intel Xeon).", "HSE06 levels in VASP, 4 runs (100 atoms): 176 to 412 s each on 16 vCPUs (AMD EPYC, Intel Xeon).", "r²SCAN optical spectrum in VASP, 4 runs (100 atoms): 327 to 624 s each on 16 vCPUs (AMD EPYC, Intel Xeon)."]}